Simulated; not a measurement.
{"formula": "Co2Zn3Si", "space_group": "Fd-3m", "property": "magnetic ground state among collinear orders", "method": {"name": "r²SCAN", "program": "dft", "known_error": "On metals of V to Ni other than oxides and halides in our tests, it told rightly whether a magnet has a net moment or is an antiferromagnet in 82 of 96, made strong magnets' net moments 14% too large on average, and gave moments to 13 of 22 that have no magnetic order. Its competing phases and elements may have used any of our builds. Put on one zero, their energies agreed within 0.13 meV per atom in nine of ten, but about one magnetic run in fifty ended in another state."}, "notes": ["The moments are spins alone, and a site's is that within a sphere whose radius is about 0.4 of its atom's shortest bond.", "r²SCAN puts the magnetic metals Cr, Fe and Co too low in energy beside many of their compounds, so one that has been made can seem unstable, most of all where that element is among its competing phases.", "Plain r²SCAN's moments in the antiferromagnetic metals that we tested were about right where the measured ones are large, but 1 to 2 μB too high where those are about 2 μB or less. Plain r²SCAN also gives moments, small or large, to many metals that have no magnetic order."], "caution": "Some of these results are doubtful; see the notes after them.", "values": {"magnetic_order": "antiferromagnetic", "kind_of_order_is_decided_in_this_method": true, "net_moment_μB_per_formula_unit": 0.0, "site_moments_μB": {"Co": [0.62, -0.62]}, "list_of_orders": [{"order": "the ground state's order (spins opposed in all of the Co–Co pairs at 3.82 Å)", "energy_meV_per_magnetic_atom": -17.1}, {"order": "no moments", "energy_meV_per_magnetic_atom": 0}]}, "structure": {"origin_choice": 2, "cell": {"a": 10.553}, "sites": [["Co", "32e", 0.2099, 0.2099, 0.2099], ["Zn", "48f", 0.437, 0.125, 0.125], ["Si", "16c", 0, 0, 0]], "relaxed_in": "r²SCAN", "starting_structure": "a guess, made by putting other elements into another crystal's structure, and relaxing or resizing it with learned potentials"}, "ground_state": {"method": "r²SCAN", "program": "dft", "energy_above_hull_meV_per_atom": 8}, "notes_on_the_results": {"notes": ["By their coarse meshes of k-points, the list's energies can be several meV off.", "Spins are parallel out to 2.53 Å, and opposed in all of the Co–Co pairs at 3.83 Å and in all at 4.59 Å.", "This is the lowest state found from 23 collinear starts. The list's distances and energies, per Co, are from rougher runs with fewer k-points, on the structure relaxed from parallel spins. With the two compared states relaxed and with the full k-points, this state lies 18.0 meV per Co below the state without moments."]}}